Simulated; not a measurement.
{"formula": "NaTl2SbCl6", "space_group": "P2_1/c", "property": "relaxed structure and formation energy", "method": {"name": "r²SCAN+rVV10", "program": "our DFT code"}, "notes": ["A learned potential took the relaxation's first steps, and DFT finished it. No distortion of lower symmetry was looked for, except any that an order of spins or orbitals brings, so the crystal may be unstable against one.", "The values with spin–orbit coupling rest on a further run, with no atom moved. All the others leave it out. In our tests on six compounds, our DFT code and VASP differed by 0.01 eV per atom on average in the coupling's effect on the formation energy.", "The hull is built from a list of measured and predicted phases of these elements, in the same method. Most of those were relaxed by a learned potential and then loosely by DFT, which in a few left the potential's cell as it was.", "Without spin–orbit coupling, which lowers free atoms of Tl, Pb, Bi and Po, the cohesive energy is too high.", "A label such as Cl1 counts that element's sites, in the structure's order.", "The formation energy is relative to bcc Na, hcp Tl, rhombohedral Sb and Cl₂ molecules.", "Our list of phases has no other structure of this formula, so none was compared.", "Without spin–orbit coupling, the gap in r²SCAN+rVV10 of a halide of Tl or Pb is typically about 10% too narrow.", "With spin–orbit coupling a gap in r²SCAN+rVV10 is usually too narrow, so it needn't be nearer the real one than the gap without."], "structure": {"cell": {"a": 7.057, "b": 7.611, "c": 12.543, "beta": 123.6}, "sites": [["Na", "2a", 0, 0, 0], ["Tl", "4e", 0.2225, 0.078, 0.7505], ["Sb", "2d", 0.5, 0, 0.5], ["Cl", "4e", 0.1466, 0.1867, 0.4579], ["Cl", "4e", 0.2768, 0.7001, 0.4583], ["Cl", "4e", 0.3425, 0.0143, 0.2531]], "relaxed_in": "r²SCAN+rVV10", "before_relaxation": {"source": "a calculated one from the Open Quantum Materials Database", "space_group": "P2_1/c", "cell": {"a": 7.344, "b": 7.615, "c": 12.854, "beta": 124.63}, "sites": [["Na", "2a", 0, 0, 0], ["Tl", "4e", 0.2345, 0.0673, 0.7521], ["Sb", "2d", 0.5, 0, 0.5], ["Cl", "4e", 0.1564, 0.1914, 0.4534], ["Cl", "4e", 0.2723, 0.7032, 0.4579], ["Cl", "4e", 0.3465, 0.015, 0.2557]]}}, "values": {"formation_energy_eV_per_atom": -1.356, "energy_above_hull_meV_per_atom": 18, "cohesive_energy_eV_per_atom": 3.01, "band_gap_eV": 3.41, "gap_is_direct": false, "least_direct_gap_eV": 3.54, "density_g_per_cm3": 4.53, "volume_Å3_per_atom": 28.06, "magnetic_order": "none", "formation_energy_with_spin_orbit_eV_per_atom": -1.314, "band_gap_with_spin_orbit_eV": 3.23, "least_direct_gap_with_spin_orbit_eV": 3.36, "dimensions_of_bonding": 3, "is_polar": false, "nearest_neighbours_Å": {"Sb–Cl": 2.65, "Na–Cl": 2.73, "Tl–Cl": 3.17}, "neighbours": {"Na": "6 Cl (2 at 2.73, 2 at 2.75 and 2 at 2.76 Å) [NaCl₆ octahedron, angles 86 to 94°]", "Tl": "8 Cl at 3.17 to 3.52 Å [1 more Cl at 4.02 Å]", "Sb": "6 Cl (2 at 2.65 and 4 at 2.66 Å) [SbCl₆ octahedron]", "Cl1": "1 Sb at 2.66 Å, 1 Na at 2.76 Å and 3 Tl (1 at 3.18, 1 at 3.44 and 1 at 3.50 Å)", "Cl2": "1 Sb at 2.66 Å, 1 Na at 2.75 Å and 3 Tl (1 at 3.21, 1 at 3.45 and 1 at 3.52 Å)", "Cl3": "1 Sb at 2.65 Å, 1 Na at 2.73 Å and 2 Tl at 3.17 and 3.21 Å"}, "lowest_mixture_of_other_formulas": [{"formula": "Tl2SbCl5", "space_group": "P2_1/c", "share_of_atoms": 0.8, "formation_energy_eV_per_atom": -1.181, "structure_is_by_analogy": true}, {"formula": "NaCl", "space_group": "Fm-3m", "share_of_atoms": 0.2, "formation_energy_eV_per_atom": -2.147, "structure_is_from": "the Materials Project"}], "energy_above_that_mixture_meV_per_atom": 18}, "notes_on_the_results": {"notes": ["Through its 6 Cl, Na shares faces with 2 Tl, edges with 4 Tl, and corners with 2 Tl and 6 Sb. Through its 8 Cl, Tl shares faces with 1 Na and 1 Sb, edges with 2 Na, 4 Tl and 2 Sb, and corners with 1 Na, 6 Tl and 1 Sb. Through its 6 Cl, Sb shares faces with 2 Tl, edges with 4 Tl, and corners with 6 Na and 2 Tl.", "No moments survive from a start with parallel spins.", "The band gap is indirect, from a point near k = (0, 0.26, 0) to the zone-boundary point k = (0.5, 0, 0). The least direct gap lies at the zone-boundary point k = (0.5, 0, 0). Here k is in the reciprocal axes of the conventional cell."], "on_the_method": {"known_error": "On compounds with a large volume per atom in our tests, it missed measured formation enthalpies by 0.06 eV per atom and volumes by 1.7% on average. Its competing phases and elements may have used any of our builds. Put on one zero, their energies agreed within 0.13 meV per atom in nine of ten, but about one magnetic run in fifty ended in another state."}}, "run_times": {"relaxation_and_ground_state": ["The learned potential PET-MAD, first guess at the structure, which DFT may not use (20 atoms): 13 s on 4 vCPUs (AMD EPYC).", "Our DFT code, r²SCAN+rVV10 single point (20 atoms, 24 k-points, spin-polarised): 8 s on 16 vCPUs (AMD EPYC).", "Our DFT code, r²SCAN+rVV10 single point (20 atoms, 12 k-points): 18 s on 4 vCPUs (Intel Xeon).", "Our DFT code, r²SCAN+rVV10 relaxation, 2 runs (20 atoms): 9 s (72 k-points, 2 steps) and 12 s (24 k-points, 6 steps) on 16 vCPUs (AMD EPYC).", "Our DFT code, r²SCAN+rVV10 single point with band energies, 3 runs (20 atoms, 24 k-points): from 5 s (bands at 10 k-points) to 9 s (bands at 54 k-points) on 16 vCPUs (AMD EPYC), summing to 20 s.", "Our DFT code, r²SCAN+rVV10+SOC single point with band energies, 2 runs (20 atoms, 12 k-points): 14 s (bands at 14 k-points) and 15 s (with a search for the band edges over many further k-points) on 16 vCPUs (AMD EPYC).", "Together these used 23 vCPU-minutes."]}}